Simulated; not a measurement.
{"material": "amorphous SiO₂/largely crystalline HfO₂ with an oxide layer of 75% Al and 25% Ge", "family": "dipole layers between amorphous silica and largely crystalline hafnia", "design": {"dopant": "Ge", "codopant": "Al", "share": 75}, "added_cations_1e14_per_cm2": {"Al": 5.44, "Ge": 1.81}, "method": "Learned potentials made this structure. NEP89 quenched the two films, and PET-MAD relaxed them, and then, with every mass set to 25 u, melted the middle of the stack at 5000 K, held it at 3200 K for 4.5 ps, cooled it to 1400 K in 9 ps and then to 100 K, and relaxed it. r²SCAN at 500 eV (PAW, Γ point, dipole correction) then relaxed it for up to 12 steps, towards 0.12 eV/Å. Atoms tagged 0 stayed where the potentials put them, and those tagged 2 moved as one body. The undoped stacks' and crystalline oxides' values were calculated beforehand in the DFT code, with the same PAW files. A threshold shift is the vacuum step of a blank, which is the same stack with a layer of HfO₂, less this stack's.", "check_against_measurements": "This method missed its check: for six elements, differences between mean shifts were 0.32 V off, where 0.25 was allowed and predicting no change gives 0.44. That supports a large change's direction, and not its size. The other quantities are unchecked. Measured with Al alone, in other stacks: +40 mV for each 10¹⁴/cm² (Suarez-Segovia et al., IEEE Electron Device Letters), and +0.12 V for 0.56 nm of its oxide (Zheng et al., IEEE Transactions on Electron Devices, 2022). No measured shift was compared for Ge.", "limits": "There is no silicon channel, gate metal or fixed charge, and the layer was put at the interface by hand. The potentials have no explicit long-range electrostatics. PET-MAD's energies favour large dipoles more than r²SCAN's do, so it probably exaggerates differences between layers. The slab's free faces can set its gap. The melt's height is fixed by an assumed volume for each oxide, which the added thickness mostly repeats.", "note": "This is one small glass. Its step scatters from glass to glass by 0.6 to 1.2 V, depending on the layer, so only the mean of many is a prediction. A state's shares are as the DFT code divides it among the atoms, and another division would give other shares.", "zero_of_the_shifts": "The blank only adds HfO₂ to HfO₂, which should shift nothing, yet its vacuum step lies 0.26 ± 0.05 V from that of the stack with no layer, for an unknown cause. So the zero of these shifts is unsure by about that much, and those from the blank were mostly more negative than the measured ones.", "threshold_shift_of_all_cells_V": {"mean": 0.224, "standard_error": 0.083, "cells": 125, "mean_from_the_stack_with_no_layer": 0.476}, "r2SCAN": {"vacuum_step_hafnia_less_silica_eV": -2.328, "slab_gap_eV": 3.653, "highest_filled_state_shares": {"O": 0.95, "Si": 0.03, "Hf": 0.0, "Al": 0.02, "Ge": 0.0}, "lowest_empty_state_shares": {"O": 0.39, "Si": 0.0, "Hf": 0.61, "Al": 0.0, "Ge": 0.01}, "threshold_shift_V": 0.783, "largest_force_left_eV_per_angstrom": 0.114, "dopants": {"Al": {"effective_coordination_number": 4.18, "oxygen_bond_angstrom": 1.782, "share_of_its_oxygens_on_Si": 0.43, "share_of_its_oxygens_on_Hf": 0.57}, "Ge": {"effective_coordination_number": 4.19, "oxygen_bond_angstrom": 1.779, "share_of_its_oxygens_on_Si": 0.56, "share_of_its_oxygens_on_Hf": 0.33}}, "Si_O_Si_bridges": 41, "oxygens_on_one_Si": 14, "O_O_bonds": 0}, "structure_from_the_learned_potentials": {"cell_angstrom": [10.5, 10.5, 29.0], "elements": "O Si Si Si O O O Si O O O O O O O Si O O Si Si O O Si O O Si O O Si O Si O Si O Si O O O Si O O O O O Si Si O O O Si O O O O Si O O Si O O O O O Si O Si O Si Si Si O O O O O Hf O Hf O O Hf Hf Hf Hf Hf O O O Hf O O O O Hf O Hf O O O O O O O O O O O O O Hf O Hf Hf O Hf Hf O O O O Hf Hf O O O Hf O O Hf O Hf Hf Hf O O O Hf O O O O Hf O O O Al Ge Al O O O O Al O Al O Al O O O O Al O O Ge", "tags": "111010100110101011000100100011101000011111101111011010101000010100111010111121111111212121222221221212221222122122211111211122211122221122122121111111111111111111111", "positions_angstrom": [[1.952, 10.379, 12.336], [7.088, 8.351, 10.448], [2.808, 9.672, 13.591], [6.634, 8.382, 7.583], [6.262, 0.557, 11.701], [3.826, 2.789, 8.898], [10.426, 1.74, 14.49], [9.465, 2.589, 8.351], [0.504, 2.255, 7.887], [8.397, 6.344, 15.75], [10.345, 8.313, 10.963], [0.215, 10.23, 7.845], [8.005, 9.219, 11.481], [9.564, 5.928, 6.164], [5.64, 8.466, 11.171], [0.152, 10.073, 6.209], [3.091, 2.165, 11.418], [7.931, 4.267, 10.91], [8.408, 1.641, 5.914], [4.251, 2.934, 7.358], [5.741, 6.997, 7.585], [4.411, 9.798, 13.156], [5.97, 5.375, 7.506], [7.142, 5.053, 6.442], [6.123, 5.898, 11.62], [5.689, 0.572, 6.176], [8.088, 7.968, 7.04], [10.138, 7.206, 8.474], [2.57, 0.663, 11.104], [2.189, 8.206, 13.364], [6.397, 4.681, 10.588], [8.391, 1.663, 7.549], [3.621, 3.326, 10.426], [6.766, 9.087, 9.025], [2.854, 0.858, 6.222], [1.548, 0.157, 5.55], [4.211, 0.313, 5.506], [1.356, 0.787, 10.039], [9.798, 7.086, 10.032], [0.056, 3.601, 11.666], [5.121, 3.717, 10.912], [9.587, 0.057, 12.511], [2.428, 4.45, 10.503], [4.683, 4.481, 7.059], [9.518, 8.966, 12.19], [5.792, 6.195, 13.212], [6.628, 7.498, 13.629], [9.23, 2.248, 9.901], [3.076, 2.492, 6.297], [9.068, 3.173, 11.227], [0.092, 5.781, 10.485], [6.43, 4.784, 8.942], [8.13, 7.106, 10.157], [9.149, 4.119, 7.955], [7.492, 4.951, 15.467], [2.651, 0.53, 7.832], [4.221, 6.215, 13.459], [9.586, 7.378, 6.941], [9.504, 0.503, 5.516], [8.792, 3.213, 5.515], [6.974, 1.133, 5.326], [3.915, 10.363, 10.618], [6.045, 9.573, 6.67], [5.068, 9.914, 11.67], [5.433, 1.809, 7.213], [8.686, 4.574, 6.461], [4.672, 6.877, 16.367], [1.41, 1.778, 15.004], [1.082, 4.844, 11.375], [1.196, 0.878, 8.466], [1.58, 1.033, 16.467], [10.424, 8.464, 6.043], [8.564, 2.724, 19.92], [3.236, 0.015, 17.969], [1.45, 2.73, 20.041], [8.754, 6.915, 17.979], [10.185, 1.275, 21.859], [3.224, 4.042, 19.527], [4.86, 7.904, 20.008], [8.45, 5.157, 19.16], [4.922, 1.315, 18.406], [10.327, 4.2, 19.508], [10.156, 9.415, 19.597], [6.589, 9.008, 19.566], [6.685, 5.054, 23.248], [1.523, 5.25, 19.986], [4.936, 9.006, 23.612], [6.643, 10.41, 17.954], [4.937, 7.638, 22.142], [5.123, 5.182, 19.024], [3.181, 3.804, 21.662], [6.685, 6.522, 21.853], [10.188, 3.804, 21.665], [10.185, 5.053, 23.251], [3.183, 1.275, 21.857], [8.264, 1.244, 18.455], [4.932, 3.757, 23.612], [1.438, 9.003, 23.614], [7.591, 8.898, 15.742], [10.184, 6.523, 21.857], [4.942, 10.406, 19.82], [1.437, 3.756, 23.624], [1.434, 0.946, 23.674], [8.435, 0.949, 23.673], [4.885, 0.897, 16.27], [8.431, 6.201, 23.671], [6.692, 3.802, 21.664], [4.936, 0.947, 23.666], [4.943, 2.793, 20.051], [4.936, 2.388, 22.141], [6.692, 9.051, 21.659], [1.518, 1.4, 18.458], [1.434, 7.638, 22.139], [1.434, 6.199, 23.672], [8.436, 7.64, 22.14], [1.355, 4.718, 16.464], [6.618, 2.518, 18.21], [0.135, 5.894, 17.914], [0.399, 3.301, 17.794], [1.346, 7.881, 20.016], [10.185, 10.3, 23.245], [3.181, 9.138, 19.536], [2.628, 0.784, 14.417], [8.478, 7.824, 19.944], [3.187, 6.524, 21.857], [6.687, 10.303, 23.244], [10.187, 9.052, 21.658], [9.905, 8.454, 17.879], [6.787, 3.962, 19.546], [8.268, 10.324, 19.869], [1.434, 2.39, 22.148], [8.437, 2.392, 22.146], [3.184, 10.299, 23.244], [8.44, 3.758, 23.623], [10.152, 0.666, 18.418], [6.509, 5.038, 14.193], [3.184, 5.052, 23.248], [6.689, 1.274, 21.854], [8.287, 1.261, 16.415], [4.937, 6.2, 23.674], [8.438, 9.006, 23.615], [6.747, 0.079, 15.846], [3.184, 9.051, 21.657], [1.532, 10.388, 19.831], [3.279, 2.574, 18.165], [1.613, 6.597, 18.772], [7.878, 0.64, 12.406], [8.056, 7.718, 14.568], [9.381, 8.06, 13.492], [2.675, 5.192, 17.826], [7.503, 0.894, 14.145], [8.397, 2.333, 12.43], [3.224, 0.24, 16.141], [1.496, 5.481, 12.759], [8.777, 2.064, 14.847], [1.905, 3.308, 15.228], [3.094, 7.586, 16.243], [3.175, 9.149, 15.417], [6.731, 7.421, 18.121], [8.493, 3.723, 15.299], [6.656, 4.915, 16.914], [2.526, 6.541, 13.611], [2.631, 7.839, 17.938], [2.06, 6.36, 15.419], [5.576, 6.167, 17.591]]}, "structure_after_r2SCAN": {"cell_angstrom": [10.5, 10.5, 29.0], "elements": "O Si Si Si O O O Si O O O O O O O Si O O Si Si O O Si O O Si O O Si O Si O Si O Si O O O Si O O O O O Si Si O O O Si O O O O Si O O Si O O O O O Si O Si O Si Si Si O O O O O Hf O Hf O O Hf Hf Hf Hf Hf O O O Hf O O O O Hf O Hf O O O O O O O O O O O O O Hf O Hf Hf O Hf Hf O O O O Hf Hf O O O Hf O O Hf O Hf Hf Hf O O O Hf O O O O Hf O O O Al Ge Al O O O O Al O Al O Al O O O O Al O O Ge", "tags": "111010100110101011000100100011101000011111101111011010101000010100111010111121111111212121222221221212221222122122211111211122211122221122122121111111111111111111111", "positions_angstrom": [[2.003, 10.321, 12.346], [7.119, 8.344, 10.439], [2.857, 9.601, 13.595], [6.634, 8.382, 7.583], [6.273, 0.5, 11.745], [3.826, 2.789, 8.898], [10.529, 1.62, 14.564], [9.465, 2.589, 8.351], [0.504, 2.255, 7.887], [8.504, 6.208, 15.751], [10.374, 8.287, 10.952], [0.215, 10.23, 7.845], [8.037, 9.194, 11.499], [9.564, 5.928, 6.164], [5.678, 8.415, 11.171], [0.152, 10.073, 6.209], [3.121, 2.108, 11.418], [7.908, 4.195, 10.92], [8.408, 1.641, 5.914], [4.251, 2.934, 7.358], [5.741, 6.997, 7.585], [4.446, 9.688, 13.149], [5.97, 5.375, 7.506], [7.142, 5.053, 6.442], [6.155, 5.846, 11.66], [5.689, 0.572, 6.176], [8.088, 7.968, 7.04], [10.138, 7.206, 8.474], [2.593, 0.61, 11.098], [2.187, 8.149, 13.453], [6.39, 4.651, 10.589], [8.391, 1.663, 7.549], [3.609, 3.292, 10.428], [6.766, 9.087, 9.025], [2.854, 0.858, 6.222], [1.548, 0.157, 5.55], [4.211, 0.313, 5.506], [1.374, 0.757, 10.041], [9.812, 7.062, 10.029], [0.018, 3.599, 11.729], [5.096, 3.718, 10.914], [9.636, 0.004, 12.529], [2.39, 4.382, 10.517], [4.683, 4.481, 7.059], [9.569, 8.92, 12.199], [5.849, 6.137, 13.254], [6.708, 7.425, 13.68], [9.261, 2.235, 9.904], [3.076, 2.492, 6.297], [9.058, 3.123, 11.246], [0.095, 5.756, 10.504], [6.43, 4.784, 8.942], [8.146, 7.092, 10.165], [9.149, 4.119, 7.955], [7.565, 4.835, 15.478], [2.651, 0.53, 7.832], [4.276, 6.192, 13.513], [9.586, 7.378, 6.941], [9.504, 0.503, 5.516], [8.792, 3.213, 5.515], [6.974, 1.133, 5.326], [3.937, 10.305, 10.615], [6.045, 9.573, 6.67], [5.09, 9.857, 11.666], [5.433, 1.809, 7.213], [8.686, 4.574, 6.461], [4.809, 6.781, 16.426], [1.519, 1.666, 15.054], [1.069, 4.81, 11.401], [1.196, 0.878, 8.466], [1.735, 0.943, 16.522], [10.424, 8.464, 6.043], [8.721, 2.608, 19.97], [3.382, -0.112, 18.017], [1.6, 2.604, 20.092], [8.893, 6.786, 17.979], [10.344, 1.161, 21.91], [3.376, 3.917, 19.576], [5.017, 7.784, 20.061], [8.595, 5.04, 19.187], [5.075, 1.187, 18.45], [10.472, 4.083, 19.554], [10.301, 9.282, 19.639], [6.751, 8.89, 19.613], [6.844, 4.94, 23.298], [1.672, 5.129, 20.038], [5.096, 8.892, 23.663], [6.798, 10.285, 18.009], [5.096, 7.524, 22.192], [5.272, 5.056, 19.08], [3.34, 3.689, 21.712], [6.844, 6.408, 21.904], [10.348, 3.689, 21.715], [10.344, 4.938, 23.301], [3.342, 1.16, 21.907], [8.423, 1.118, 18.5], [5.091, 3.643, 23.663], [1.597, 8.888, 23.664], [7.743, 8.746, 15.837], [10.343, 6.408, 21.908], [5.092, 10.283, 19.866], [1.596, 3.642, 23.675], [1.593, 0.831, 23.725], [8.594, 0.835, 23.724], [5.027, 0.766, 16.322], [8.591, 6.086, 23.722], [6.851, 3.687, 21.715], [5.095, 0.833, 23.717], [5.103, 2.672, 20.103], [5.095, 2.274, 22.191], [6.852, 8.937, 21.709], [1.667, 1.268, 18.519], [1.594, 7.523, 22.19], [1.593, 6.085, 23.722], [8.595, 7.525, 22.19], [1.507, 4.605, 16.52], [6.774, 2.396, 18.263], [0.285, 5.772, 17.961], [0.552, 3.182, 17.852], [1.498, 7.746, 20.068], [10.344, 10.185, 23.295], [3.33, 9.01, 19.577], [2.719, 0.659, 14.458], [8.637, 7.706, 19.988], [3.346, 6.409, 21.908], [6.847, 10.189, 23.294], [10.346, 8.938, 21.708], [10.056, 8.315, 17.928], [6.942, 3.839, 19.588], [8.419, 10.21, 19.925], [1.594, 2.276, 22.199], [8.596, 2.278, 22.197], [3.343, 10.185, 23.294], [8.599, 3.643, 23.674], [10.306, 0.527, 18.47], [6.553, 4.962, 14.23], [3.343, 4.938, 23.299], [6.848, 1.16, 21.904], [8.419, 1.123, 16.457], [5.096, 6.085, 23.725], [8.598, 8.892, 23.665], [6.89, -0.074, 15.897], [3.344, 8.937, 21.707], [1.688, 10.255, 19.89], [3.433, 2.446, 18.228], [1.764, 6.469, 18.82], [7.908, 0.552, 12.413], [8.157, 7.613, 14.593], [9.442, 7.991, 13.488], [2.83, 5.059, 17.882], [7.602, 0.743, 14.184], [8.404, 2.248, 12.438], [3.36, 0.119, 16.18], [1.534, 5.446, 12.775], [8.865, 1.924, 14.878], [2.018, 3.198, 15.269], [3.227, 7.477, 16.281], [3.312, 9.033, 15.471], [6.874, 7.291, 18.185], [8.523, 3.576, 15.302], [6.768, 4.804, 16.947], [2.573, 6.482, 13.648], [2.774, 7.709, 17.989], [2.177, 6.253, 15.476], [5.706, 6.055, 17.646]]}, "run_times": ["melt and quench of 2 cells with the learned potential PET-MAD, 64 runs (165 atoms): 2,256 to 6,742 s each on 4 vCPUs (AMD EPYC, Intel Xeon).", "r²SCAN relaxation, 128 runs (165 atoms): 96 to 715 s each on 16 vCPUs (AMD EPYC, Intel Xeon).", "HSE06 single point, 4 runs (165 atoms): 383 to 537 s each on 16 vCPUs (AMD EPYC)."]}